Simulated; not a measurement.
{"formula": "CaLaCrWO6", "space_group": "Pc", "property": "refractive index and optical absorption", "method": {"name": "r²SCAN+U by independent particles, moved to HSE06's gap, without excitons, local fields, phonons or spin–orbit coupling", "program": "dft", "known_error": "We have no test on magnets, and in our tests on 54 other crystals with direct gaps over 1.2 eV, it missed the refractive index measured below the gap by 3% on average."}, "notes": ["In a magnet one shift for all transitions is crude, and those within an ion's own shell, which colour many such crystals, are missing. If p, d or f levels of W form a band edge, spin–orbit coupling mixes them, which can brighten a weak or forbidden transition, though not one that parity forbids, and can shrink the spread between polarisations. r²SCAN+U misplaces the f levels of La, so the transitions from or to them are unreliable.", "Spin–orbit coupling, which is left out, may change the gap and this spectrum.", "The onsets share the error of HSE06's gap. In our tests on 44 magnetic insulators of 3d metals, HSE06 missed the measured gap, mostly an edge of absorption, by 0.7 eV on average, and was usually too wide.", "Coordinates of k are in the reciprocal axes of the conventional cell.", "The remaining notes are on the crystal's structure and ground state.", "The gap in r²SCAN+U may be too narrow, but a U on Mo or W can also open a gap in a crystal that is really a metal.", "The magnetic orders were compared without spin–orbit coupling, which is strong on W, and can change which is lowest.", "r²SCAN+U can choose the wrong magnetic order, or give one to a crystal that really has none."], "caution": "Some of these results are doubtful; see the notes after them.", "structure": {"cell": {"a": 5.516, "b": 5.611, "c": 9.573, "beta": 125.83}, "sites": [["Ca", "2a", 0, 0.2012, 0], ["La", "2a", 0.4799, 0.288, 0.5045], ["Cr", "2a", 0.7369, 0.2498, 0.2512], ["W", "2a", 0.2386, 0.2502, 0.7524], ["O", "2a", 0.0652, 0.0363, 0.2915], ["O", "2a", 0.3999, 0.4574, 0.2082], ["O", "2a", 0.4893, 0.0309, 0.707], ["O", "2a", 0.5773, 0.2659, 1.003], ["O", "2a", 0.909, 0.227, 0.4996], ["O", "2a", 0.9831, 0.4636, 0.7997]], "relaxed_in": "r²SCAN+U (U = 1 eV on Cr and 3 eV on W)", "starting_structure": "a calculated one from the Alexandria database"}, "values": {"refractive_index_at_long_wavelengths": 2.38, "electronic_permittivity": 5.66, "refractive_index_at_589_nm": 2.16, "refractive_index_at_589_nm_by_polarisation": {"perpendicular to the ab plane": 2.01, "along a": 2.23, "along b": 2.24}, "birefringence_at_long_wavelengths": 0.065, "birefringence_at_589_nm": 0.23, "abbe_number": null, "onset_of_direct_absorption_at_1_per_μm_eV": 1.58, "onset_above_band_gap_eV": 0.26, "onset_of_direct_absorption_at_10_per_μm_eV": 1.75, "direct_absorption_at_589_nm_per_μm": 1.2, "efficiency_of_an_ideal_solar_cell_0.5_μm_thick_by_direct_absorption_percent": 20.5}, "ground_state": {"method": "r²SCAN+U", "program": "dft", "energy_above_hull_meV_per_atom": 74, "magnetic_order": "ferrimagnetic"}, "notes_on_the_results": {"notes": ["Every transition is moved down by 0.10 eV, which makes the least direct gap 1.37 eV, as in HSE06. The band gap in HSE06 is 1.32 eV, and without phonons nothing is absorbed between the two.", "The transition across r²SCAN+U's least direct gap, at the zone-boundary point k = (0.5, 0.5, −0.5), is forbidden or nearly so: its Kane energy 2|p|²/m is under 0.01 eV. No transition at that point up to 3.0 eV higher has a mean Kane energy of 1 eV.", "Some polarisation reaches 1 per μm at 1.46 eV, and at 1.60 eV all of them do, a spread of 0.15 eV. The first polarisation lies at 47° from c and the last at 3° from a, 81° apart.", "Up to 8 eV, the mean ε₂, smoothed by 0.1 eV, has peaks of 2.8 at 1.8 eV, 2.2 at 3.1 eV and 6.1 at 6.2 eV.", "Light of 589 nm lies above the direct gap, so the index there is the real part of a complex one, which we haven't tested and which can change fast with the wavelength. The mean index rises by 0.4911 from 656 to 486 nm, for an Abbe number of 2.4, which doesn't count, since the crystal absorbs at or near those wavelengths.", "Sunlight (AM1.5G) offers 35.5 mA/cm² above the band gap of 1.32 eV, of which a film 500 nm thick on a mirror, with no reflection at its front, absorbs 22.0. With only the radiative loss of a perfect absorber with that gap, a film's efficiency would be 20.5%.", "HSE06 can hold up moments and open a false gap in a compound of a 4d or 5d metal that is really a metal, as many ruthenates and molybdates are.", "The remaining notes are on the crystal's structure and ground state.", "The lowest calculated mixture of competing phases rests on the fitted energy of W, with which that metal's compounds are usually off by 0.1 eV for each of its atoms, and seldom by over 0.3. Alloys and other metal-rich compounds of W are left out in r²SCAN+U, and one of them might lower the mixture.", "In rougher runs, whose k-points may differ, another magnetic order lies only 2.5 meV per Cr or W atom above the one that is given, and has a gap in r²SCAN+U that is about 0.5 eV wider."]}, "run_times": {"this_property": ["HSE06 single point with band energies, 2 runs (20 atoms, 36 k-points, bands at 7 k-points, spin-polarised): 1.8 to 2.0 min each on 16 vCPUs (AMD EPYC).", "PBEsol+U single point, 2 runs (20 atoms, 12 k-points, spin-polarised): 16 to 18 s each on 4 vCPUs (AMD EPYC).", "PBEsol+U search for the lowest filling of the orbitals (20 atoms, 12 k-points, spin-polarised, light settings): 2.3 min on 4 vCPUs (AMD EPYC).", "r²SCAN+U single point with independent-particle optics (20 atoms, 150 k-points, 75-point k-mesh for the optics, 195 bands, k·p interpolation between the k-points, spin-polarised): 98 s on 16 vCPUs (AMD EPYC).", "r²SCAN+U single point with independent-particle optics (20 atoms, 150 k-points, 1 k-point for the optics, 80 empty bands, spin-polarised): 2.2 min on 16 vCPUs (AMD EPYC).", "Together these used 2.2 vCPU-hours."]}}